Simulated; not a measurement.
{"formula": "InV0.25P0.75O4", "space_group": "Cmcm", "property": "random alloy", "of": {"alloy": "InV1-xPxO4", "x": 0.75}, "method": {"name": "r²SCAN on a special quasirandom cell of 120 atoms, at 0 K and without the entropy of mixing; the gap is HSE06's without spin–orbit coupling, self-consistent on one k-point, plus what a dense mesh adds in the end members, and with degenerate band edges averaged", "program": "The DFT code, and icet 4.0 for the arrangement", "known_error": "In our tests on 35 oxides of early transition metals to which it gave over 4 eV, HSE06's gap was always wider than the measured one, mostly an edge of absorption, by 1.0 eV on average; in 15 alloys, mostly of tetrahedral semiconductors, its bowing was 0.2 eV off on average."}, "notes": ["In our tests two codes' mixing energies differed by up to 1.3 meV per atom, which here would be 0.04 eV in the interaction parameter.", "The distances are means over each shared site's 4 nearest atoms.", "Our list of phases has no other structure of this formula, so none was compared.", "Coordinates of k are in the reciprocal axes of the conventional cell."], "structure": {"cell": {"a": 5.433, "b": 8.146, "c": 6.776}, "sites": [["In", "4a", 0, 0, 0], [{"V": 0.25, "P": 0.75}, "4c", 0, 0.3546, 0.25], ["O", "8f", 0, 0.2523, 0.057], ["O", "8g", 0.2565, 0.9687, 0.25]], "relaxed_in": "r²SCAN", "starting_structure": "one between the relaxed InVO4 and InPO4, both begun in the structure of InVO4, which is a measured one from the Crystallography Open Database"}, "values": {"band_gap_eV": 4.58, "band_gap_with_spin_orbit_eV": 4.58, "gap_type": "indirect", "valence_top_at": "zone-boundary point k = (0, 1, 0)", "conduction_bottom_at": "Γ", "least_direct_gap_eV": 4.93, "bowing_at_this_x_eV": 0.15, "end_members_gaps_in_this_structure_eV": {"InVO4": 4.71, "InPO4": 4.46}, "mixing_energy_meV_per_atom": 5.5, "interaction_parameter_eV_per_shared_site": 0.177, "formation_energy_eV_per_atom": -2.255, "density_g_per_cm3": 4.76, "volume_Å3_per_atom": 12.5, "volume_above_vegards_law_percent": -0.1, "mean_nearest_neighbour_distances_Å": {"V–O": 1.71, "P–O": 1.54}}, "ground_state": {"method": "r²SCAN", "program": "dft", "energy_above_hull_meV_per_atom": 6}, "notes_on_the_results": {"notes": ["The bowing is of the gap from zone-boundary point k = (0, 1, 0) to Γ, which is 5.06 eV in InVO4 and 4.46 in InPO4.", "The structure is the supercell's average, in InVO4's symmetry, and the atoms lie up to 0.22 Å from its sites. A learned potential took the relaxation's first steps, and DFT finished it.", "The formation energy is relative to tetragonal In, black P (measured enthalpies usually start from red P or else from white P, which lies higher), bcc V and O₂ molecules."]}, "run_times": {"this_property": ["r²SCAN single point, 7 runs (12 atoms): from 6 s (60 k-points, spin-polarised) to 14 s (80 k-points) on 4 vCPUs, summing to 78 s.", "r²SCAN relaxation, 4 runs (12 atoms): from 7 s (48 k-points, 2 steps) to 13 s (48 k-points, 7 steps) on 4 vCPUs (AMD EPYC), summing to 45 s.", "r²SCAN relaxation (120 atoms, 2×2×2 k-mesh, 5 steps): 92 s on 16 vCPUs (AMD EPYC).", "r²SCAN single point with band energies, 6 runs (12 atoms): from 7 s (60 k-points, bands at 10 k-points) to 18 s (60 k-points, bands at 91 k-points) on 4 vCPUs, summing to 62 s.", "r²SCAN single point with band energies (120 atoms, 1 k-point, bands at 4 k-points): 20 s on 16 vCPUs (AMD EPYC).", "The learned potential PET-MAD, first guess at the structure, which DFT may not use (12 atoms): 13 s on 4 vCPUs (AMD EPYC).", "The learned potential PET-MAD, relaxations of the shaken end members, with the choice of their supercell (120 atoms): 66 s on 4 vCPUs (AMD EPYC).", "HSE06 single point with band energies, 4 runs (12 atoms, bands at 4 k-points): from 16 s (45 k-points) to 26 s (10 k-points) on 16 vCPUs (AMD EPYC), summing to 85 s.", "icet and the learned potential PET-MAD, search for a special quasirandom structure, and its relaxation to start DFT from (120 atoms): 53 s on 4 vCPUs (AMD EPYC).", "r²SCAN+SOC single point with band energies, 2 runs (12 atoms, 10 k-points, bands at 4 k-points): 14 to 16 s each on 4 vCPUs (AMD EPYC).", "HSE06 single point with unfolded bands (120 atoms, 1 k-point, bands at 4 k-points): 29 min on 16 vCPUs (AMD EPYC).", "Together these used 9.0 vCPU-hours.", "Its runs, timed or not, include those on its pure end members."]}}